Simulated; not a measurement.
{"formula": "Ca3Ag4Zn2", "space_group": "C2/m", "property": "electric field gradients and quadrupole couplings", "method": {"name": "r²SCAN", "program": "dft", "known_error": "In our tests on 74 crystals, 83 quadrupole couplings of various elements lay typically 10% from the measured ones, and within 25% four times in five, though small ones can be far off."}, "notes": ["The gradients are for atoms at rest. Vzz is the tensor's principal value of largest size. A coupling is the size of eQVzz/h, for the isotope's tabulated quadrupole moment Q (Stone, IAEA, INDC(NDS)-0833, 2021). A site's number counts its element's sites in the structure's order."], "caution": "Some of these results are doubtful; see the notes after them.", "values": {"sites": {"Ca1": {"Vzz_1e21_V_per_m2": -1.23, "asymmetry": 0.17, "isotope": "43Ca", "quadrupole_coupling_size_MHz": 1.21, "highest_NQR_line_MHz": 0.259}, "Ca2": {"Vzz_1e21_V_per_m2": 0.58, "asymmetry": 0.09, "isotope": "43Ca", "quadrupole_coupling_size_MHz": 0.571, "highest_NQR_line_MHz": 0.122}, "Ag1": {"Vzz_1e21_V_per_m2": 4.19, "asymmetry": 0.34}, "Ag2": {"Vzz_1e21_V_per_m2": 9.5, "asymmetry": 0.18}, "Zn": {"Vzz_1e21_V_per_m2": 3.52, "asymmetry": 0.1, "Vzz_axis": "towards a neighbouring Ag", "isotope": "67Zn", "quadrupole_coupling_size_MHz": 10.4, "highest_NQR_line_MHz": 3.11}}}, "structure": {"cell": {"a": 10.808, "b": 4.629, "c": 8.78, "beta": 111.64}, "sites": [["Ca", "2a", 0, 0, 0], ["Ca", "4i", 0.3575, 0, 0.313], ["Ag", "4i", 0.0908, 0, 0.416], ["Ag", "4i", 0.2765, 0, 0.9293], ["Zn", "4i", 0.3436, 0, 0.6738]], "relaxed_in": "r²SCAN", "starting_structure": "a calculated one from the Alexandria database"}, "ground_state": {"method": "r²SCAN", "program": "dft", "energy_above_hull_meV_per_atom": 21, "magnetic_order": "none"}, "notes_on_the_results": {"notes": ["At Ca1, Ca2, Ag1 and Ag2, a coarser mesh of k-points may change the gradient by up to a quarter, or by 0.04 × 10²¹ V/m² where it is small."]}, "run_times": {"this_property": ["r²SCAN single point with electric field gradients, 2 runs (9 atoms): 20 s (980 k-points) and 52 s (2,268 k-points) on 16 vCPUs (AMD EPYC)."]}}